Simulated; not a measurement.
{"property": "energy of a planar fault in a random alloy", "host": "Ru", "host_structure": "hcp", "alloy": "Ru(1−x)Ir(x) at x = 0.167", "fault": "I2 stacking fault on (0 0 0 1)", "series": ["The I2 stacking fault on (0 0 0 1) in hcp Ru(1−x)Ir(x)"], "definition": "The energy is the excess over the same cell before it slips, for each unit of area. It's the mean over six planes, each slipped in turn, with no atoms changing places, and so with no segregation. The alloy is taken as random, in the host's structure, and needn't be stable so.", "method": "r²SCAN in our DFT code, with plane waves and PAW, in a leaning periodic cell of 72 atoms with no vacuum, and one fault in its 13 Å. The cell is a special quasirandom one of our own making, with as many guests in each plane, annealed so that their pairs, and the changes in those on slipping, are near a random alloy's. Its volume and c/a and atoms were relaxed. After each slip the atoms and the cell's height relaxed again. The plane waves faded out smoothly about a cutoff of 570 eV, with Gaussian smearing of 0.2 eV, and energies are taken to zero width. It was relaxed on 3×3×2 k-points, and its energy is on 6×6×4. Our DFT code's search for lower electronic states ran on each final structure, on the coarser mesh, and included magnetic ones. PBEsol and RPBE repeated every slip as single points on r²SCAN's structures, at 360 and 360 eV. The structures were scaled by 0.996 for PBEsol and 1.011 for RPBE, which brings the pure host to that functional's own volume. As one of a random few per cent, r²SCAN's single points were repeated in VASP 6.6.1, at 520 eV and from our DFT code's moments, on the coarser mesh and with our DFT code's change to the finer one added. There is no spin–orbit coupling, and no vibration or temperature. r²SCAN took 3 such cells, from different seeds, and the energy is their mean. The other methods took the first alone, and add r²SCAN's change from that to the mean. The details below are the first's.", "known_errors": "The changes from the pure host missed their check against six measured alloys, of Cu, Ag, Ni and Ge. All fell, as measured, but five fell too far, and the median error was 91% (19 mJ/m²). In Cu that can take the energy below zero, where the measured ones stay positive. The one semiconductor was GeSi, whose measured change is within its own error. Real alloys needn't be random. Denser k-meshes moved three metallic alloys' energies by about 2 mJ/m² or less, which is up to a third of a small one. Six pure metals in this short cell were within 3 mJ/m² of their own records, which is 16% for Ag. Dilute cells from different seeds can be alike, and then understate the error. ", "fault_energy_mJ_per_m2": {"r2SCAN": 576, "PBEsol": 573, "RPBE": 510, "r2SCAN in VASP": 566}, "agreement": "The methods agree on the sign. They span 66, or 12% of their mean size.", "by_cell_r2SCAN_mJ_per_m2": [576, 575, 576], "by_slip_mJ_per_m2": {"r2SCAN": [587, 573, 567, 573, 583, 573], "PBEsol": [583, 570, 564, 570, 580, 570], "RPBE": [519, 508, 502, 508, 517, 507], "r2SCAN in VASP": [576, 563, 557, 563, 573, 563]}, "standard_deviation_of_single_slips_r2SCAN_mJ_per_m2": 7.3, "at_the_fault_r2SCAN": {"on_the_coarser_mesh_mJ_per_m2": 528, "expansion_along_the_normal_ang": 0.08, "bonds_across_a_plane": {"Ir–Ir": {"count": 1.0, "mean_ang": 2.719}, "Ir–Ru": {"count": 10.0, "mean_ang": 2.714}, "Ru–Ru": {"count": 25.0, "mean_ang": 2.717}}}, "before_the_slip_r2SCAN": {"a_ang": 2.711, "c_ang": 4.279, "a_over_the_host's": 1.0024, "bonds_in_the_cell": {"Ir–Ir": {"count": 12.0, "mean_ang": 2.7}, "Ir–Ru": {"count": 120.0, "mean_ang": 2.686}, "Ru–Ru": {"count": 300.0, "mean_ang": 2.678}}, "mean_bader_charges_e": {"Ir": -0.35, "Ru": 0.07}, "cell_ang": [[8.132, -4.695, 0.0], [0.0, 9.39, 0.0], [0.0, 0.0, 12.836]], "atoms_ang": ["Ir 1.356 0.791 1.072", "Ru 2.707 3.133 1.062", "Ru 4.070 0.781 1.084", "Ru 5.421 3.133 1.067", "Ru 6.784 0.774 1.078", "Ir -0.001 7.820 1.071", "Ru 1.353 5.472 1.069", "Ru 2.711 -1.573 1.078", "Ru 4.059 5.476 1.054", "Ru 5.427 -1.563 1.070", "Ru 6.776 -3.906 1.061", "Ru -0.003 3.138 1.068", "Ru 2.708 1.562 3.213", "Ir 4.057 3.909 3.194", "Ru 5.425 1.551 3.202", "Ru 6.786 3.911 3.210", "Ru 0.001 6.250 3.214", "Ru 1.356 -0.787 3.223", "Ru 2.698 6.268 3.202", "Ru 4.065 -0.777 3.213", "Ir 5.430 -3.117 3.200", "Ru 6.784 -0.780 3.209", "Ru 0.003 1.569 3.219", "Ru 1.348 3.914 3.210", "Ru 1.351 0.780 5.341", "Ru 2.696 3.127 5.347", "Ru 4.066 0.773 5.335", "Ir 5.433 3.127 5.347", "Ru 6.788 0.772 5.341", "Ru 0.010 7.825 5.350", "Ru 1.345 5.477 5.349", "Ru 2.704 -1.565 5.345", "Ir 4.056 5.488 5.363", "Ru 5.427 -1.555 5.356", "Ru 6.789 -3.906 5.356", "Ru -0.005 3.133 5.348", "Ir 2.702 1.568 7.480", "Ru 4.061 3.924 7.505", "Ir 5.432 1.561 7.493", "Ru 6.784 3.920 7.495", "Ru 0.005 6.254 7.489", "Ru 1.348 -0.793 7.474", "Ru 2.704 6.258 7.487", "Ru 4.071 -0.788 7.478", "Ru 5.431 -3.125 7.497", "Ru 6.786 -0.787 7.488", "Ru -0.010 1.568 7.480", "Ru 1.348 3.918 7.487", "Ir 1.345 0.789 9.633", "Ru 2.710 3.145 9.634", "Ru 4.073 0.784 9.626", "Ru 5.424 3.145 9.629", "Ru 6.791 0.774 9.627", "Ru -0.007 7.823 9.624", "Ru 1.351 5.472 9.626", "Ir 2.708 -1.579 9.621", "Ru 4.065 5.474 9.629", "Ru 5.435 -1.573 9.619", "Ru 6.772 -3.909 9.626", "Ru -0.004 3.136 9.629", "Ru 2.710 1.579 11.768", "Ru 4.061 3.922 11.763", "Ir 5.429 1.571 11.767", "Ru 6.771 3.918 11.760", "Ru 0.006 6.248 11.759", "Ru 1.348 -0.791 11.765", "Ru 2.710 6.250 11.774", "Ir 4.071 -0.787 11.774", "Ru 5.427 -3.134 11.765", "Ru 6.789 -0.787 11.766", "Ru -0.013 1.571 11.766", "Ru 1.356 3.916 11.767"]}, "run_times": ["r²SCAN relaxation of the perfect crystal, in our DFT code (2 atoms): 19 s on 8 vCPUs (AMD EPYC).", "r²SCAN relaxation and single point of the perfect alloy, in our DFT code, 3 runs (72 atoms): 948 to 962 s each on 16 vCPUs (AMD EPYC).", "r²SCAN relaxation and single point of the alloy, slipped on one plane, in our DFT code, 18 runs (72 atoms): 713 to 1,269 s each on 16 vCPUs (AMD EPYC).", "PBEsol search for the perfect crystal's volume, in our DFT code (2 atoms): 7 s on 8 vCPUs (AMD EPYC).", "PBEsol single points on r²SCAN's structures, in our DFT code, 7 runs (72 atoms): 187 to 253 s each on 16 vCPUs (AMD EPYC).", "RPBE search for the perfect crystal's volume, in our DFT code (2 atoms): 9 s on 8 vCPUs (AMD EPYC).", "RPBE single points on r²SCAN's structures, in our DFT code, 7 runs (72 atoms): 210 to 283 s each on 16 vCPUs (AMD EPYC)."]}